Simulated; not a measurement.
{"formula": "CuNi6S8", "space_group": "R-3", "property": "relaxed structure and formation energy", "method": {"name": "r²SCAN", "program": "dft", "known_error": "On magnetic metals in our tests, it missed measured formation enthalpies by 0.08 eV per atom and volumes by 2% on average. Its competing phases and elements may have used any of our builds. Put on one zero, their energies agreed within 0.13 meV per atom in nine of ten, but about one magnetic run in fifty ended in another state."}, "notes": ["A learned potential took the relaxation's first steps, and DFT finished it. No distortion of lower symmetry was looked for, except any that an order of spins or orbitals brings, so the crystal may be unstable against one.", "The hull is built from a list of measured and predicted phases of these elements, in the same method. Most of those were relaxed by a learned potential and then loosely by DFT, which in a few left the potential's cell as it was.", "In our tests the cohesive energies of 22 transition metals missed by 0.4 eV per atom on average, and a compound carries its elements' errors in proportion.", "The states at the Fermi level are averaged over about 0.1 eV.", "A label such as S1 counts that element's sites, in the structure's order.", "The formation energy is relative to fcc Cu, ferromagnetic fcc Ni and orthorhombic S₈.", "Our list of phases has no other structure of this formula, so none was compared.", "Without a U, r²SCAN can turn an insulating sulfide or selenide with moments into a metal, as r²SCAN did GaV₄S₈ in our tests, though most such metals had no gap in HSE06 either."], "caution": "Some of these results are doubtful; see the notes after them.", "values": {"formation_energy_eV_per_atom": -0.353, "energy_above_hull_meV_per_atom": 108, "cohesive_energy_eV_per_atom": 4.05, "band_gap_eV": 0.0, "states_at_fermi_level_per_eV_per_atom": 0.31, "unenhanced_sommerfeld_coefficient_mJ_per_K2_per_mol_of_atoms": 0.73, "density_g_per_cm3": 4.71, "volume_Å3_per_atom": 15.8, "magnetic_order": "ferromagnetic", "kind_of_order_is_decided_in_this_method": true, "net_moment_μB_per_formula_unit": 2.45, "dimensions_of_bonding": 3, "is_polar": false, "nearest_neighbours_Å": {"Cu–S": 2.17, "Ni–S": 2.23}, "neighbours": {"Cu": "8 S (2 at 2.17 and 6 at 3.23 Å, the nearest two 180° apart)", "Ni": "5 S (3 at 2.23, 1 at 2.28 and 1 at 2.30 Å) and 5 Ni (1 at 2.79, 2 at 2.84 and 2 at 2.92 Å) [NiS₅ square pyramid]", "S1": "1 Cu at 2.17 Å and 3 Ni at 2.23 Å", "S2": "4 Ni (2 at 2.23, 1 at 2.28 and 1 at 2.30 Å) and 1 Cu at 3.23 Å"}, "lowest_mixture_of_other_formulas": [{"formula": "Ni3S4", "space_group": "Fd-3m", "share_of_atoms": 0.622, "formation_energy_eV_per_atom": -0.484, "structure_is_from": "the Materials Project"}, {"formula": "NiS", "space_group": "P6_3/mmc", "share_of_atoms": 0.267, "formation_energy_eV_per_atom": -0.486}, {"formula": "Cu3S2", "space_group": "P-42_1m", "share_of_atoms": 0.111, "formation_energy_eV_per_atom": -0.267, "structure_is_by_analogy": true}], "energy_above_that_mixture_meV_per_atom": 108}, "structure": {"cell": {"a": 9.161, "c": 9.783}, "sites": [["Cu", "3a", 0, 0, 0], ["Ni", "18f", 0.0209, 0.1886, 0.3767], ["S", "6c", 0, 0, 0.2217], ["S", "18f", 0.0404, 0.4104, 0.2526]], "relaxed_in": "r²SCAN", "before_relaxation": {"source": "a calculated one from the Alexandria database", "space_group": "R-3", "cell": {"a": 9.121, "c": 9.857}, "sites": [["Cu", "3a", 0, 0, 0], ["Ni", "18f", 0.0223, 0.1913, 0.3765], ["S", "6c", 0, 0, 0.2218], ["S", "18f", 0.0358, 0.4096, 0.2527]]}}, "notes_on_the_results": {"notes": ["Through its 8 S, Cu shares edges with 6 Ni, and corners with 18 Ni. Through its 5 S, Ni shares edges with 1 Cu and 5 Ni, and corners with 3 Cu and 4 Ni (Ni–S–Ni 130 to 133°).", "DFT often gives a metal weak moments that the real one lacks, so this one's may not be real."]}, "run_times": {"relaxation_and_ground_state": ["The learned potential PET-OMat, first guess at the structure, which DFT may not use (15 atoms): 9 s on 4 vCPUs (Intel Xeon).", "r²SCAN single point, 2 runs (15 atoms): 18 s (196 k-points, light settings) and 23 s (54 k-points, spin-polarised) on 4 vCPUs (Intel Xeon).", "r²SCAN single point, 8 runs (spin-polarised): from 7 s (15 atoms, 256 k-points, light settings) to 79 s (30 atoms, 128 k-points, light settings) on 16 vCPUs, summing to 3.6 min.", "r²SCAN relaxation, 2 runs (spin-polarised): 14 s (15 atoms, 196 k-points, 6 steps) and 1.8 min (30 atoms, 6×6×6 k-mesh, 4 steps) on 16 vCPUs.", "r²SCAN single point, 2 runs (15 atoms, 196 k-points, spin-polarised, light settings): 35 s to 4.8 min each on 16 vCPUs.", "r²SCAN single point with band energies (15 atoms, 432 k-points, bands at 178 k-points, spin-polarised): 60 s on 16 vCPUs (Intel Xeon).", "Together these used 3.3 vCPU-hours."]}}